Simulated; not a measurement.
{"formula": "Ca2NiPd3Ge4", "space_group": "P-4m2", "property": "relaxed structure and formation energy", "method": {"name": "r²SCAN", "program": "dft", "known_error": "On alloys and other crystals with few anions or none in our tests, it missed measured formation enthalpies by 0.05 eV per atom and volumes by 1.5% on average. Its competing phases and elements may have used any of our builds. Put on one zero, their energies agreed within 0.13 meV per atom in nine of ten, but about one magnetic run in fifty ended in another state."}, "notes": ["A learned potential took the relaxation's first steps, and DFT finished it. No distortion of lower symmetry was looked for, except any that an order of spins or orbitals brings, so the crystal may be unstable against one.", "The hull is built from a list of measured and predicted phases of these elements, in the same method. Most of those were relaxed by a learned potential and then loosely by DFT, which in a few left the potential's cell as it was.", "In our tests the cohesive energies of 22 transition metals missed by 0.4 eV per atom on average, and a compound carries its elements' errors in proportion.", "The states at the Fermi level are averaged over about 0.1 eV.", "A label such as Pd1 counts that element's sites, in the structure's order.", "Our list of phases has no other structure of this formula, so none was compared."], "values": {"formation_energy_eV_per_atom": -0.632, "energy_above_hull_meV_per_atom": 54, "cohesive_energy_eV_per_atom": 4.3, "band_gap_eV": 0.0, "states_at_fermi_level_per_eV_per_atom": 0.47, "unenhanced_sommerfeld_coefficient_mJ_per_K2_per_mol_of_atoms": 1.1, "density_g_per_cm3": 6.81, "volume_Å3_per_atom": 18.25, "magnetic_order": "none", "dimensions_of_bonding": 3, "is_polar": false, "nearest_neighbours_Å": {"Ni–Ge": 2.44, "Pd–Ge": 2.44, "Ca–Pd": 3.21}, "neighbours": {"Ca": "6 Pd (4 at 3.21 and 2 at 3.30 Å), 8 Ge (4 at 3.25 and 4 at 3.35 Å) and 2 Ni at 3.30 Å [1 more Ge at 3.77 Å]", "Ni": "4 Ge at 2.44 Å, 4 Pd at 2.98 Å and 4 Ca at 3.30 Å", "Pd1": "4 Ge at 2.44 Å, 4 Ni at 2.98 Å and 4 Ca at 3.30 Å", "Pd2": "5 Ge (1 at 2.49 and 4 at 2.53 Å) and 4 Ca at 3.21 Å", "Ge1 and Ge2": "4 Pd at 2.53 Å, 4 Ge at 2.98 Å and 4 Ca at 3.35 Å [distorted cuboctahedron]", "Ge3": "2 Ni at 2.44 Å, 3 Pd (2 at 2.44 and 1 at 2.49 Å) and 4 Ca at 3.25 Å [1 more Ca at 3.77 Å]"}, "lowest_mixture_of_other_formulas": [{"formula": "CaPd2Ge2", "space_group": "I4/mmm", "share_of_atoms": 0.75, "formation_energy_eV_per_atom": -0.729, "structure_is_from": "the Materials Project"}, {"formula": "CaNi2Ge2", "space_group": "I4/mmm", "share_of_atoms": 0.25, "formation_energy_eV_per_atom": -0.557, "structure_is_from": "the Materials Project"}], "energy_above_that_mixture_meV_per_atom": 54}, "structure": {"cell": {"a": 4.213, "c": 10.282}, "sites": [["Ca", "2g", 0, 0.5, 0.2468], ["Ni", "1a", 0, 0, 0], ["Pd", "1b", 0.5, 0.5, 0], ["Pd", "2g", 0, 0.5, 0.6371], ["Ge", "1c", 0.5, 0.5, 0.5], ["Ge", "1d", 0, 0, 0.5], ["Ge", "2g", 0, 0.5, 0.8797]], "relaxed_in": "r²SCAN", "before_relaxation": {"source": "a calculated one from the Alexandria database", "space_group": "P-4m2", "cell": {"a": 4.239, "c": 10.453}, "sites": [["Ca", "2g", 0, 0.5, 0.2467], ["Ni", "1a", 0, 0, 0], ["Pd", "1b", 0.5, 0.5, 0], ["Pd", "2g", 0, 0.5, 0.6395], ["Ge", "1c", 0.5, 0.5, 0.5], ["Ge", "1d", 0, 0, 0.5], ["Ge", "2g", 0, 0.5, 0.8787]]}}, "notes_on_the_results": {"notes": ["The formation energy is relative to fcc Ca, ferromagnetic fcc Ni, fcc Pd (ferromagnetic in r²SCAN, unlike the real metal; the moments lower that metal by about 10 meV per Pd atom) and diamond Ge.", "No lower state came from starting with parallel or opposed spins."]}, "run_times": {"relaxation_and_ground_state": ["The learned potential PET-OMat, first guess at the structure, which DFT may not use (10 atoms): 11 s on 4 vCPUs (AMD EPYC).", "r²SCAN single point, 8 runs (10 atoms): from 10 s (200 k-points, light settings) to 34 s (486 k-points) on 4 vCPUs (AMD EPYC), summing to 2.6 min.", "r²SCAN single point, 3 runs (20 atoms, spin-polarised, light settings): from 20 s (100 k-points) to 34 s (128 k-points) on 16 vCPUs (AMD EPYC), summing to 77 s.", "r²SCAN relaxation (10 atoms, 196 k-points, 5 steps): 27 s on 4 vCPUs (AMD EPYC).", "r²SCAN single point with band energies (10 atoms, 256 k-points, bands at 126 k-points): 17 s on 16 vCPUs (AMD EPYC).", "Together these used 38 vCPU-minutes."]}}